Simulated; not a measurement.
{"formula": "TiVGaN", "space_group": "P-3m1", "property": "plasma frequency and Fermi velocity", "method": {"name": "r²SCAN", "program": "The DFT code and BoltzTraP2 26.3.1", "known_error": "In our tests on 28 metals, its plasma frequencies missed the measured ones by 13% in the median and were mostly too high, most of all in the magnets Fe and FeSn, at 1.7 and 2.6 times the measured."}, "notes": ["BoltzTraP2 interpolated the bands from 624 irreducible k-points. The sums over the Fermi surface are at 300 K, without spin–orbit coupling. The plasma frequency is Drude's, unscreened. All electrons are taken to have one mean free path λ, which isn't calculated. Correlations that make electrons heavier are left out."], "values": {"plasma_frequency_eV": 3.47, "rms_fermi_velocity_1e5_m_per_s": 3.6, "resistivity_times_mean_free_path_1e-16_ohm_m2": 15.6, "lowest_plasma_frequency_eV": 1.92, "highest_plasma_frequency_eV": 4.03, "resistivity_times_mean_free_path_along_best_axis_1e-16_ohm_m2": 12.1, "resistivity_times_mean_free_path_along_worst_axis_1e-16_ohm_m2": 37.5}, "structure": {"cell": {"a": 2.95, "c": 12.946}, "sites": [["Ti", "2d", "1/3", "2/3", 0.0906], ["V", "2d", "1/3", "2/3", 0.4189], ["Ga", "2d", "1/3", "2/3", 0.7418], ["N", "1a", 0, 0, 0], ["N", "1b", 0, 0, 0.5]], "relaxed_in": "r²SCAN", "starting_structure": "a calculated one, made by putting other elements into a structure from the Materials Project or the Crystallography Open Database and relaxing it with the learned potential PET-OMat"}, "ground_state": {"method": "r²SCAN", "program": "dft", "energy_above_hull_meV_per_atom": 37, "magnetic_order": "none"}, "notes_on_the_results": {"notes": ["The plasma frequency is 4.03 eV in the ab plane and 1.92 along c, with a root mean square of 3.47. On their own k-mesh, these sums have 0.43 states per eV and atom at the Fermi level.", "The resistivity times λ is 12.1 × 10⁻¹⁶ Ω m² in the ab plane and 37.5 along c, with a harmonic mean of 15.6."]}, "run_times": {"this_property": ["r²SCAN single point with band energies, 2 runs (8 atoms, 441 k-points): 11 s (bands at 101 k-points) and 20 s (bands at 236 k-points) on 4 vCPUs.", "r²SCAN single point with band energies, 3 runs (8 atoms, 441 k-points): from 8 s (bands at 320 k-points) to 13 s (bands at 624 k-points) on 16 vCPUs (AMD EPYC), summing to 32 s.", "BoltzTraP2, band interpolation and Boltzmann transport, 3 runs (8 atoms, 5 bands): from 4 s (101 irreducible k-points) to 6 s (624 irreducible k-points) on 4 vCPUs (Intel Xeon), summing to 16 s.", "Together these used 12 vCPU-minutes."]}}